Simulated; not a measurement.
{"subject": "Segregation of As in place of Si to the (101) twin boundary of TiSi2 (C54)", "series": ["Guests in place of Si at the (101) twin boundary of TiSi2 (C54), in which the guest changes", "As in place of Si at the grain boundaries of TiSi2 (C54), in which the boundary changes"], "method": "Plane-wave PAW r²SCAN, at a cutoff of 390 eV, with no spin–orbit coupling, zero-point energy or entropy. The periodic cell has 168 sites and one guest for every 0.80 nm² of the boundary, 9.6 Å from its images. Its size is fixed, and its second boundary, whose atoms are held, is 14.5 Å away. The learned potential PET-MAD proposed forms at the boundary from 36 starts. r²SCAN relaxed 4 of those forms, mostly the likeliest to be lowest. The perfect crystal, in a cell of 96 sites, was searched likewise. Throughout, the perfect crystal included, the guest replaces one Si atom. It may prefer another sort of site, which isn't compared here. A guest beside a vacancy wasn't tried, and a large one may lie lower there. Relaxations ran to 0.015 eV/Å, looser than the program's default, on 6 k-points with a Gaussian smearing of 0.25 eV. Each energy is a single point on 24 k-points, at a smearing of 0.15 eV, with a search for lower electronic states, extrapolated to no smearing. In those the program solves a few k-points and interpolates to the rest, which isn't its default, and the search's trials take a coarser mesh. The other cells' meshes are about as dense. The other methods are such single points on r²SCAN's lowest structures, scaled to their own volume of TiSi2: PBEsol (330 eV, lengths × 0.996) and RPBE (330 eV, lengths × 1.0114). Neighbours are an element's atoms up to 1.25 times as far as its nearest. A segregation energy is a form's energy less that of the guest's lowest form in the perfect crystal, so a negative one means that the boundary binds it. Whether the guest would dissolve or precipitate isn't tested.", "known_errors": "In our tests on 6 cases in conducting compounds, twice the area moved the lowest segregation energy by 0.03 eV on average (3% of the mean size, and at most 0.05 eV), and the change in the work of separation by 0.02 eV on average (2% of the mean size, and at most 0.03 eV). Harder searches on other potentials found a form over 0.05 eV lower, in the bulk or at the boundary, in 1 of 20 random cases, and on the faces in 1 of 20. The wider cells were of NiAl, RuAl and TiN, the searches were in those, ZrN and TaN, and neither had a silicide or an antisite.", "lab_check": "Too few measurements could be compared to pass or fail our segregation energies in conducting compounds. Against the only one, a loosely measured free energy in NiAl, r²SCAN bound the guest too strongly, by 438% of the measured size.", "clean_boundary": {"method": "r²SCAN", "crystal": "C54", "disorientation_deg": 58.59, "energy_J_m2": 0.306, "excess_volume_A": -0.12, "work_of_separation_J_m2": 3.55, "roomiest_hole_radius_A": 1.76, "roomiest_hole_radius_in_the_bulk_A": 1.74, "repeat_in_coincidence_cells": 1, "found_by": "A search of 928 trials on interatomic potentials, ranked by the learned PET-MAD, varied the grains' slide, the boundary's number of atoms and its repeat, at the crystal's composition. r²SCAN relaxed the lowest candidates, and this is the lowest of those that ended soundly, or the simplest that ties with it."}, "in_the_perfect_crystal": [{"form": "in place of Si", "r²SCAN": {"site_without_the_guest": {"neighbours": "5 Si at a mean 2.66 Å and 5 Ti at a mean 2.67 Å", "Voronoi_volume_A3": 13.9}, "guest_to_neighbours_A": {"Ti": [2.54, 2.54, 2.72, 2.72, 2.78], "Si": [2.6, 2.6, 2.72, 2.88, 2.88, 3.21, 3.21, 3.22, 3.22]}, "guest_Voronoi_volume_A3": 14.4, "largest_move_of_the_host_A": 0.09, "guest_Bader_charge_e": -0.95}}], "at_the_boundary": [{"form": "in place of Si, on the plane", "such_places_per_nm2": 4.98, "r²SCAN": {"site_without_the_guest": {"neighbours": "8 Si at a mean 2.82 Å and 5 Ti at a mean 2.63 Å", "Voronoi_volume_A3": 13.6}, "guest_to_neighbours_A": {"Ti": [2.52, 2.53, 2.68, 2.71, 2.71], "Si": [2.59, 2.59, 2.83, 2.83, 2.87, 3.07, 3.16, 3.16]}, "guest_Voronoi_volume_A3": 14.2, "largest_move_of_the_host_A": 0.1, "guest_Bader_charge_e": -1.0, "segregation_energy_eV": 0.19}}, {"form": "in place of Si, 2.1 Å from the plane", "such_places_per_nm2": 9.95, "r²SCAN": {"site_without_the_guest": {"neighbours": "6 Si at a mean 2.71 Å and 5 Ti at a mean 2.66 Å", "Voronoi_volume_A3": 13.7}, "guest_to_neighbours_A": {"Ti": [2.52, 2.52, 2.7, 2.71, 2.79], "Si": [2.59, 2.59, 2.7, 2.83, 2.86, 3.15, 3.19, 3.2, 3.21]}, "guest_Voronoi_volume_A3": 14.1, "largest_move_of_the_host_A": 0.09, "guest_Bader_charge_e": -0.94, "segregation_energy_eV": 0.21}}, {"form": "in place of Si, 2.0 Å from the plane", "such_places_per_nm2": 9.95, "r²SCAN": {"site_without_the_guest": {"neighbours": "5 Si at a mean 2.62 Å and 5 Ti at a mean 2.67 Å", "Voronoi_volume_A3": 13.7}, "guest_to_neighbours_A": {"Ti": [2.54, 2.55, 2.69, 2.71, 2.78], "Si": [2.59, 2.6, 2.7, 2.78, 2.88, 3.19, 3.2, 3.21]}, "guest_Voronoi_volume_A3": 14.3, "largest_move_of_the_host_A": 0.11, "guest_Bader_charge_e": -0.94, "segregation_energy_eV": 0.26}}, {"form": "in place of Si, on the plane", "such_places_per_nm2": 4.98, "r²SCAN": {"site_without_the_guest": {"neighbours": "5 Ti at a mean 2.61 Å and 6 Si at a mean 2.72 Å", "Voronoi_volume_A3": 13.6}, "guest_to_neighbours_A": {"Ti": [2.54, 2.54, 2.64, 2.64, 2.71], "Si": [2.55, 2.72, 2.78, 2.78, 2.88, 3.12]}, "guest_Voronoi_volume_A3": 14.2, "largest_move_of_the_host_A": 0.09, "guest_Bader_charge_e": -0.97, "segregation_energy_eV": 0.29}}], "lowest_form": {"segregation_energy_eV": {"r²SCAN": 0.19, "PBEsol": 0.17, "RPBE": 0.16}, "agreement": "The methods agree on the sign. In r²SCAN, PBEsol and RPBE the guest prefers the bulk. They span 0.03 eV, or 16% of the largest."}, "cohesion": {"method": "The cell is parted at the weakest cut that was found for the clean boundary (others may be as weak) by 13 Å of vacuum, with a dipole correction, and relaxed. The change in the work of separation is the guest's energy on the faces less that in its lowest form at the boundary (Rice and Wang's measure), so a positive one strengthens it and a negative one embrittles it. This is ideal brittle parting, with no plasticity, and it matters only as far as the guest gathers there. r²SCAN relaxed 3 of the potential's forms on the faces.", "lab_check": "Too few measurements could be compared to pass or fail our changes to cohesion in conducting compounds. r²SCAN had the right sign for 0 of 2 guests that mechanical tests find to strengthen NiAl's boundaries, or for 2 of 2 with the guest left where the cut finds it. No other compound was checked.", "doubts": ["Some of these results are doubtful; see the notes after them."], "with_the_guest_in_its_lowest_form_on_or_just_under_either_face": {"form": "in place of Si, 0.4 Å beyond the outermost plane of a face that ends in Si and Ti", "r²SCAN": {"site_without_the_guest": {"neighbours": "4 Ti at a mean 2.58 Å and 5 Si at a mean 2.84 Å"}, "guest_off_that_site_A": 0.37, "guest_to_neighbours_A": {"Ti": [2.48, 2.53, 2.57, 2.93], "Si": [2.88, 3.03, 3.37, 3.38, 3.44]}, "largest_move_of_the_host_A": 1.41, "guest_Bader_charge_e": -1.04, "change_in_work_function_eV": 0.13, "segregation_energy_eV": -0.94}, "change_in_work_of_separation_eV_per_guest": {"r²SCAN": -1.13, "PBEsol": -0.79, "RPBE": -1.03}, "at_this_coverage": {"r²SCAN": {"J_m2": -0.23, "percent_of_the_clean_work": -6.3}}, "agreement": "The methods agree on the sign. In r²SCAN, PBEsol and RPBE it lowers the work of separation of the boundary. They span 0.34 eV, or 30% of the largest."}, "with_the_guest_left_where_that_cut_finds_it": "the same form", "notes_on_the_results": {"doubts": ["The host's moves on the faces count from a stored cell, which moves by up to 0.6 Å with no guest.", "In r²SCAN, on the faces, the cell without the guest is magnetic, which may be an artefact."]}}, "structure": {"about": "The lowest form at the boundary, relaxed in r²SCAN, in Å, from the guest outwards. The boundary is normal to z.", "cell": [[8.228, 4.885, 0.0], [-8.228, 4.885, 0.0], [0.0, 0.0, 28.94]], "atoms": "As 0.00 0.00 0.00; Ti 0.68 2.42 0.00; Ti 0.67 -2.44 0.00; Si -0.68 -1.30 2.14; Si -0.68 -1.30 -2.14; Ti 2.68 0.00 0.00; Ti -1.41 1.16 2.01; Ti -1.41 1.16 -2.01; Si 1.44 1.20 2.12; Si 1.44 1.20 -2.12; Si -2.87 0.20 0.00; Si -2.07 -2.26 0.00; Si 2.00 -1.28 -2.09; Si 2.00 -1.28 2.09; Si -2.05 2.62 0.00; Si 3.35 -2.44 0.00; Si 3.35 2.44 0.00; Ti -3.44 -1.27 2.00; Ti -3.44 -1.27 -2.00; Si -0.66 3.60 2.04; Si -0.66 3.60 -2.04; Ti 0.66 -0.12 4.14; Ti 0.66 -0.12 -4.14; Ti -1.40 -3.72 1.99; Ti -1.40 -3.72 -1.99; Si 1.39 -3.72 2.07; Si 1.39 -3.72 -2.07; Si 2.00 3.62 -2.08; Si 2.00 3.62 2.08; Si -2.14 -0.08 4.12; Si -2.14 -0.08 -4.12; Si 4.05 1.17 2.04; Si 4.05 1.17 -2.04; Si -0.06 2.33 4.14; Si -0.06 2.33 -4.14; Si -4.19 1.17 2.05; Si -4.20 1.17 -2.05; Si -0.04 -2.57 4.17; Si -0.04 -2.57 -4.17; Ti 4.79 -1.27 2.00; Ti 4.79 -1.27 -2.00; Si 3.45 -0.12 4.14; Si 3.45 -0.12 -4.14; Si 5.40 0.19 0.00; Si -2.72 2.36 4.11; Si -2.72 2.36 -4.11; Ti 2.73 2.33 4.14; Ti 2.73 2.33 -4.14; Ti -5.53 0.01 0.00; Si -2.72 -2.53 4.11; Si -2.72 -2.53 -4.11; Ti 2.72 -2.56 4.14; Ti 2.72 -2.56 -4.14; Si -4.79 -0.11 4.14; Si -4.79 -0.11 -4.14; Si -0.67 1.06 6.21; Si -0.67 1.06 -6.21; Ti -1.39 -1.38 6.19; Ti -1.39 -1.38 -6.19; Si 1.39 -1.40 6.22; Si 1.39 -1.40 -6.22; Si 2.00 1.05 6.21; Si 2.00 1.05 -6.21; Ti -3.45 1.07 6.19; Ti -3.45 1.07 -6.19; Ti -1.39 3.51 6.19; Ti -1.39 3.51 -6.19; Si 1.39 3.49 6.22; Si 1.39 3.49 -6.22; Si -0.68 -3.83 6.21; Si -0.68 -3.83 -6.22; Si 6.11 -0.09 4.11; Si 6.11 -0.09 -4.11; Si 4.06 -1.38 6.21; Si 4.06 -1.38 -6.21; Si -4.17 -1.38 6.21; Si -4.17 -1.38 -6.21; Ti 4.78 1.06 6.19; Ti 4.78 1.06 -6.19; Si -8.19 -0.01 0.00; Si -0.05 -0.22 8.28; Si -0.05 -0.22 -8.28; Ti 0.66 2.22 8.30; Ti 0.66 2.22 -8.30; Ti -7.56 -0.12 4.14; Ti -7.56 -0.12 -4.14; Si -2.73 -0.20 8.27; Si -2.72 -0.20 -8.27; Ti 2.72 -0.22 8.30; Ti 2.72 -0.22 -8.30; Ti 0.66 -2.67 8.30; Ti 0.66 -2.67 -8.30; Si -2.12 2.24 8.27; Si -2.12 2.24 -8.27; Si -6.23 1.04 6.22; Si -6.23 1.04 -6.22; Si -2.12 -2.65 8.27; Si -2.12 -2.65 -8.27; Si 3.44 2.22 8.28; Si 3.44 2.22 -8.28; Si 3.44 -2.66 8.28; Si 3.44 -2.66 -8.28; Si -0.05 4.66 8.28; Si -0.05 4.66 -8.28; Si 5.50 -0.20 8.27; Si 5.50 -0.20 -8.27; Ti -5.51 -0.22 8.30; Ti -5.50 -0.22 -8.30; Si -0.67 -1.48 10.34; Si -0.67 -1.48 -10.35; Ti -1.39 0.96 10.34; Ti -1.39 0.96 -10.34; Si 1.40 0.93 -10.38; Si 1.40 0.93 10.38; Si 1.99 -1.51 10.38; Si 1.99 -1.51 -10.38; Si -0.67 3.40 10.34; Si -0.67 3.40 -10.35; Ti -3.45 -1.49 10.34; Ti -3.45 -1.49 -10.34; Si 1.99 3.37 -10.38; Si 1.99 3.37 10.38; Ti -1.39 -3.93 10.34; Ti -1.39 -3.93 -10.34; Si 4.06 0.96 10.34; Si 4.06 0.96 -10.34; Si 1.40 -3.95 10.38; Si 1.40 -3.96 -10.38; Si -4.17 0.96 10.34; Si -4.17 0.96 -10.35; Ti 4.78 -1.49 10.34; Ti 4.78 -1.49 -10.34; Ti 0.67 -0.33 12.49; Ti 0.67 -0.33 -12.49; Si -2.12 -0.32 12.40; Si -2.12 -0.32 -12.40; Si -0.07 2.11 12.43; Si -0.07 2.11 -12.43; Si -0.07 -2.77 12.43; Si -0.07 -2.77 -12.43; Si -2.72 2.12 12.40; Si -2.72 2.12 -12.40; Si 3.46 -0.33 12.43; Si 3.46 -0.33 -12.43; Ti 2.71 2.11 12.49; Ti 2.71 2.11 -12.49; Si -2.72 -2.76 12.40; Si -2.72 -2.76 -12.40; Ti 2.71 -2.77 12.49; Ti 2.71 -2.77 -12.49; Si -4.77 -0.33 12.43; Si -4.77 -0.33 -12.43; Si 6.10 -0.32 12.40; Si 6.10 -0.32 -12.40; Si -0.77 0.84 14.47; Ti -7.56 -0.33 12.49; Ti -7.56 -0.33 -12.49; Ti -1.41 -1.60 14.47; Si 2.09 0.64 14.47; Si 1.29 -1.81 14.47; Si 1.29 3.08 14.47; Ti -3.43 0.84 14.47; Ti -1.41 3.29 14.47; Si -0.77 -4.04 14.47; Si -4.07 -1.60 14.47; Si 4.16 -1.60 14.47; Ti 4.80 0.84 14.47; Si -6.14 0.64 14.47"}, "run_times": ["relaxations with the learned potential PET-MAD, which propose the guest's sites, 3 runs (96 to 168 atoms): 63 to 422 s each on 16 vCPUs (AMD EPYC, Intel Xeon).", "r²SCAN relaxation, 8 runs (96 to 168 atoms): 55 to 391 s each on 8 vCPUs (AMD EPYC, Intel Xeon).", "r²SCAN single point, with a search for lower electronic states, in the DFT code, 2 runs (96 atoms): 269 to 425 s each on 8 vCPUs (AMD EPYC).", "PBEsol stresses of the perfect crystal, for its lattice, in the DFT code (6 atoms): 76 s on 16 vCPUs (AMD EPYC).", "PBEsol single point, with a search for lower electronic states, in the DFT code, 2 runs (96 atoms): 134 to 212 s each on 8 vCPUs (AMD EPYC).", "RPBE stresses of the perfect crystal, for its lattice, in the DFT code (6 atoms): 59 s on 16 vCPUs (AMD EPYC).", "RPBE single point, with a search for lower electronic states, in the DFT code, 2 runs (96 atoms): 117 to 183 s each on 8 vCPUs (AMD EPYC).", "r²SCAN single point, with a search for lower electronic states, in the DFT code, 5 runs (168 atoms): 443 to 788 s each on 16 vCPUs (AMD EPYC, Intel Xeon).", "PBEsol single point, with a search for lower electronic states, in the DFT code, 2 runs (168 atoms): 19 to 23 s each on one H100.", "RPBE single point, with a search for lower electronic states, in the DFT code, 2 runs (168 atoms): 18 to 24 s each on one H100.", "r²SCAN relaxation (168 atoms): 32 s on one H200.", "r²SCAN relaxation, 6 runs (168 atoms): 26 to 41 s each on one H100.", "r²SCAN single point, with a search for lower electronic states, in the DFT code (168 atoms): 83 s on one H200.", "r²SCAN single point, with a search for lower electronic states, in the DFT code, 2 runs (168 atoms): 75 to 82 s each on one H100.", "PBEsol single point, with a search for lower electronic states, in the DFT code, 2 runs (168 atoms): 974 to 2,338 s each on 16 vCPUs (Intel Xeon).", "RPBE single point, with a search for lower electronic states, in the DFT code, 2 runs (168 atoms): 480 to 609 s each on 16 vCPUs (AMD EPYC)."]}